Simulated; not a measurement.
{"formula": "Y8Sn5Bi", "space_group": "I-4", "property": "orbital make-up of the electronic states", "method": {"name": "r²SCAN, with Löwdin's projections of the states", "program": "our DFT code", "known_error": "In our tests on 61 crystals, our DFT code and VASP agreed within 0.05 eV on a centre and 1 point on a share nine times in ten, but another choice of orbitals often changes a share by 10 to 60% of itself, and typically moves a centre by 0.1 eV, or by 0.3 for an early metal's d and 0.7 for a metal's p."}, "notes": ["Our DFT code projects the states on free atoms' orbitals, made orthogonal by Löwdin's method, and our own script averages over energy, so counts and shares are approximate.", "A shell's centre is the mean energy of the middle 80% of its filled states, over all its element's atoms, and its marks are the means around their 10% and 90% points. Its count includes its share of the bonds, so a formally empty shell has one too.", "Energies are from the Fermi level, and states are counted down to −17 eV. A shell may have gaps between its marks, so its centre is a mean and needn't be a level. Weight in a distant band can pull a mark far out, and the centre too.", "Densities of states are of both spins, and are converged to about 5%, except beside narrow peaks and in dips. Those at the Fermi level are averaged over about 0.1 eV, so beside a steep edge they take in its tail.", "The rest of the states lies in shells that aren't named, such as most elements' outer s, or in no orbital, as between the atoms. Most metals' empty p shells aren't projected on, so their neighbours' counts and shares take in part of that weight.", "The d shell of Y is wide enough to take in part of the neighbours' states, so its weight in the filled states and at the Fermi level can be too high.", "These states are calculated without spin–orbit coupling, which would split Bi 6p and Sn 5p."], "caution": "The crystal's structure or ground state is in some doubt; see the notes after the results.", "structure": {"cell": {"a": 9.317, "c": 9.304}, "sites": [["Y", "8g", 0.0713, 0.1752, 0.3047], ["Y", "8g", 0.0713, 0.3186, 0.9413], ["Sn", "2a", 0, 0, 0], ["Sn", "8g", 0.1267, 0.2501, 0.623], ["Bi", "2c", 0, 0.5, 0.25]], "relaxed_in": "r²SCAN", "starting_structure": "a calculated one from the Alexandria database"}, "values": {"filled_shells": {"Y 4d": {"electrons_per_atom": 2.0, "centre_eV": -2.19, "lower_mark_eV": null, "upper_mark_eV": -0.7}, "Sn 5s": {"electrons_per_atom": 1.4, "centre_eV": -7.56, "lower_mark_eV": -8.2, "upper_mark_eV": -6.2}, "Sn 5p": {"electrons_per_atom": 3.2, "centre_eV": -2.13, "lower_mark_eV": -3.7, "upper_mark_eV": -1.1}, "Bi 6s": {"electrons_per_atom": 1.6, "centre_eV": -11.5, "lower_mark_eV": -11.5, "upper_mark_eV": -10.5}, "Bi 6p": {"electrons_per_atom": 3.8, "centre_eV": -3.02, "lower_mark_eV": -4.0, "upper_mark_eV": -1.5}}, "states_at_the_fermi_level_per_eV_per_atom": 0.65, "mean_states_per_eV_per_atom_in_ranges_from_the_fermi_level": {"−1.5 to 0 eV": 0.53, "−0.3 to 0 eV": 0.25, "0 to 0.3 eV": 1.03, "0 to 1.5 eV": 0.8}, "shares_at_the_fermi_level_percent": {"Y 4d": 90, "Sn 5p": 4, "Bi 6p": 1, "the rest": 6}, "states_at_the_fermi_level_per_eV_per_atom_of_its_element": {"Y 4d": 1.03, "Sn 5s": 0.006, "Sn 5p": 0.065, "Bi 6s": 0.007, "Bi 6p": 0.054}}, "ground_state": {"method": "r²SCAN", "program": "our DFT code", "energy_above_hull_meV_per_atom": 22, "magnetic_order": "ferromagnetic", "kind_of_order_is_decided_in_this_method": false}, "notes_on_the_results": {"notes": ["Part of Y 4d lies far down, among the s bands, which pull its lower mark down to −6.2 eV, so that isn't given as a value.", "Within 1.5 eV of the Fermi level the density of states, per eV and atom and averaged over about 0.1 eV, is highest (1.21) at −1.40 eV. It stays above half of that from −2.58 to −0.83 eV, which reaches beyond those 1.5 eV. Within 1.5 eV of the Fermi level it is lowest (0.048) at −0.30 eV.", "The remaining notes are on the crystal's structure and ground state.", "The magnetic order is undecided, since no order with opposed spins was tried. DFT often gives a metal weak moments that the real one lacks, so this one's may not be real."]}, "run_times": {"this_property": ["Our DFT code, r²SCAN single point with density of states (14 atoms, 6×6×6 k-mesh, 10×10×10 k-mesh for the density of states, spin-polarised): 3.5 min on 16 vCPUs (AMD EPYC)."]}}